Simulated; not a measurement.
{"formula": "ZrCuGe", "space_group": "Pnma", "property": "Bader charges", "method": {"name": "r²SCAN, with Bader's analysis of the density", "program": "our DFT code", "known_error": "In our tests on over 100 crystals, our DFT code's and VASP's mean charges of an element differed by 0.01 e in the median, and by about 0.3 e at most, in perchlorates, where our DFT code's match a calculation with all the electrons."}, "notes": ["A Bader charge is not an oxidation state: in a salt it's usually smaller, and in an alloy it also counts how the atoms share the space.", "Our own script averages the atoms' charges, and gives any maximum of the density on a bond between two like atoms of a non-metal or metalloid to those atoms.", "Electrons between the atoms, as in an electride, count as an atom's unless the density has a maximum there."], "structure": {"cell": {"a": 6.56, "b": 4, "c": 7.367}, "sites": [["Zr", "4c", 0.0086, 0.25, 0.1973], ["Cu", "4c", 0.1734, 0.25, 0.5783], ["Ge", "4c", 0.2784, 0.25, 0.9013]], "relaxed_in": "r²SCAN", "starting_structure": "a calculated one from the Materials Project"}, "values": {"mean_charges_e": {"Zr": 1.46, "Cu": -0.41, "Ge": -1.05}, "mean_basin_volumes_Å3": {"Zr": 14.8, "Cu": 14.1, "Ge": 19.4}}, "ground_state": {"method": "r²SCAN", "program": "our DFT code", "energy_above_hull_meV_per_atom": 5, "magnetic_order": "none"}, "notes_on_the_results": {"notes": ["The remaining notes are on the crystal's structure and ground state.", "The crystal lies 5 meV per atom above another structure of this formula, one built by analogy with a form of HfCuGe, in space group I4/mmm."]}, "run_times": {"this_property": ["Our DFT code, r²SCAN single point with Bader charges (12 atoms, 450 k-points): 39 s on 4 vCPUs (AMD EPYC)."]}}